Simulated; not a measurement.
{"formula": "NaTl3MnCl6", "space_group": "R-3c", "property": "orbital make-up of the electronic states", "method": {"name": "r²SCAN+U+rVV10 (U = 1.7 eV on Mn), with Löwdin's projections of the states", "program": "our DFT code", "known_error": "In our tests on eleven compounds of Cr to Ni, VASP's U, which acts on other orbitals than our DFT code's, gave the d states 1 to 9 points more of the valence edge, in one made the lowest empty state another band's, and moved the d states' centre up by up to 0.4 eV and the anion's p down by up to 0.6 in the five where those were compared, while another choice of orbitals often changes a share by 10 to 60% of itself."}, "notes": ["Our DFT code projects the states on free atoms' orbitals, made orthogonal by Löwdin's method, and our own script averages over energy, so counts and shares are approximate.", "A shell's centre is the mean energy of the middle 80% of its filled states, over all its element's atoms, and its marks are the means around their 10% and 90% points. Its count includes its share of the bonds, so a formally empty shell has one too.", "Energies are from the valence-band top, and states are counted down to −12 eV, or −17 for Tl 6s, Tl 6p and Cl 3p. A shell may have gaps between its marks, so its centre is a mean and needn't be a level. Weight in a distant band can pull a mark far out, and the centre too.", "The U lowers the filled states of the shell that it acts on and raises the empty ones, so these figures depend on its size.", "The shares of the highest filled and the lowest empty state are means over any states that are degenerate with them. Those within 0.3 eV can differ, since a flatter band nearby can outweigh that state.", "The rest of the states lies in shells that aren't named, such as most elements' outer s, or in no orbital, as between the atoms. Most metals' empty p shells aren't projected on, so their neighbours' counts and shares take in part of that weight.", "These states are calculated without spin–orbit coupling, which would split Tl 6p.", "The remaining notes are on the crystal's structure and ground state.", "In our tests on five chlorides and bromides, the gap in r²SCAN with a U was up to 1.5 eV too narrow.", "With spin–orbit coupling a gap in r²SCAN+U+rVV10 is usually too narrow, so it needn't be nearer the real one than the gap without.", "r²SCAN+U+rVV10 can choose the wrong magnetic order, or give one to a crystal that really has none."], "caution": "The crystal's structure or ground state is in some doubt; see the notes after the results.", "structure": {"cell": {"a": 12.15, "c": 13.822}, "sites": [["Na", "6a", 0, 0, 0.25], ["Tl", "18e", 0.3778, 0, 0.25], ["Mn", "6b", 0, 0, 0], ["Cl", "36f", 0.0278, 0.1797, 0.389]], "relaxed_in": "r²SCAN+U+rVV10 (U = 1.7 eV on Mn)", "starting_structure": "a guess, made by putting other elements into another crystal's structure, and relaxing or resizing it with learned potentials"}, "values": {"filled_shells": {"Tl 6s": {"electrons_per_atom": 1.9, "centre_eV": -3.17, "lower_mark_eV": -4.8, "upper_mark_eV": -0.6}, "Tl 6p": {"electrons_per_atom": 0.8, "centre_eV": null, "lower_mark_eV": null, "upper_mark_eV": -1.5}, "Mn 3d": {"electrons_per_atom": 5.2, "centre_eV": -2.78, "lower_mark_eV": -4.0, "upper_mark_eV": -0.6}, "Cl 3p": {"electrons_per_atom": 5.6, "centre_eV": -2.13, "lower_mark_eV": -3.9, "upper_mark_eV": -0.9}}, "shares_within_0.3_eV_of_the_valence_band_top_percent": {"Cl 3p": 60, "Mn 3d": 25, "Tl 6s": 12, "Tl 6p": 2, "the rest": 1}, "shares_within_0.3_eV_of_the_conduction_band_bottom_percent": {"Tl 6p": 64, "Mn 3d": 17, "Cl 3p": 5, "Tl 6s": 1, "the rest": 14}, "shares_of_the_highest_filled_state_percent": {"Cl 3p": 61, "Mn 3d": 23, "Tl 6s": 14, "Tl 6p": 1, "the rest": 1}, "shares_of_the_lowest_empty_state_percent": {"Tl 6p": 65, "Mn 3d": 19, "Cl 3p": 4, "the rest": 11}}, "ground_state": {"method": "r²SCAN+U+rVV10", "program": "our DFT code", "energy_above_hull_meV_per_atom": 6, "magnetic_order": "antiferromagnetic", "kind_of_order_is_decided_in_this_method": false}, "notes_on_the_results": {"notes": ["Part of Tl 6p lies far down, among the s bands, which pull its lower mark down to −14.5 eV, and can pull its centre too, which comes out at −5.04 eV, so neither is given as a value.", "The remaining notes are on the crystal's structure and ground state.", "The magnetic order is undecided, since the lowest states are too close to rank with confidence.", "The gap depends on the order: in r²SCAN+U+rVV10 and on the same k-points, another state, with a net moment of 5.0 μB per formula unit, has a gap that is 0.09 eV narrower."]}, "run_times": {"this_property": ["Our DFT code, r²SCAN+U+rVV10 single point with density of states (22 atoms, 3×3×3 k-mesh, 7×7×7 k-mesh for the density of states, spin-polarised): 2.1 min on 16 vCPUs (Intel Xeon)."]}}